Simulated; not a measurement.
{"formula": "Ba2Ca2Sb2Se", "space_group": "I4/mmm", "property": "band gap under pressure", "method": {"name": "r²SCAN+rVV10, from cells of slightly less and more volume with the shape and atoms relaxed, at 0 K", "program": "dft", "known_error": "In our tests of r²SCAN on nine mostly stiff crystals without moments, the gap's dE/d ln V was on average 1.0 eV from the measured one and its dE/dP 7 meV per GPa, though a soft crystal's error per GPa can be many times that."}, "notes": ["The slopes leave out spin–orbit coupling, which can change them.", "The remaining notes are on the crystal's structure and ground state.", "Without spin–orbit coupling, a narrow gap in r²SCAN+rVV10 of a compound of Sb, Te, Hg or Tl can be too wide as well as too narrow.", "With spin–orbit coupling a gap in r²SCAN+rVV10 is usually too narrow, so it needn't be nearer the real one than the gap without."], "values": {"gap_slope_with_pressure_meV_per_GPa": -50.2, "gap_slope_with_log_volume_eV": 1.84, "least_direct_gap_slope_with_log_volume_eV": 1.73, "hydrostatic_bulk_modulus_GPa": 36.6}, "structure": {"cell": {"a": 5.336, "c": 18.031}, "sites": [["Ba", "4e", 0, 0, 0.1772], ["Ca", "4c", 0, 0.5, 0], ["Sb", "4e", 0, 0, 0.3741], ["Se", "2a", 0, 0, 0]], "relaxed_in": "r²SCAN+rVV10", "starting_structure": "a calculated one from the Alexandria database"}, "ground_state": {"method": "r²SCAN+rVV10", "program": "dft", "energy_above_hull_meV_per_atom": 75, "band_gap_eV": 0.77, "band_gap_with_spin_orbit_eV": 0.66, "magnetic_order": "none"}, "notes_on_the_results": {"notes": ["With 2% less and more volume (steps of 0.02 in ln V), and the shape and atoms relaxed, the pressure changes by +0.76 and −0.70 GPa, which is a bulk modulus of 36.6 GPa. Each 1% of volume changes a by 0.33% and c by 0.35%.", "The r²SCAN+rVV10 gap changes by −38 meV when squeezed and by +35 meV when stretched, so dE/d ln V is 1.84 eV and dE/dP is −50.2 meV per GPa.", "The least direct gap changes by −36 meV when squeezed and by +33 meV when stretched, so its dE/d ln V is 1.73 eV and its dE/dP is −47.2 meV per GPa."]}, "run_times": {"this_property": ["r²SCAN+rVV10 relaxation in a fixed cell, 5 runs (7 atoms, 147 k-points): from 4 s (1 step) to 6 s (2 steps) on 16 vCPUs (AMD EPYC), summing to 27 s.", "r²SCAN+rVV10 single point with band energies, 3 runs (7 atoms, 100 k-points): from 13 s (bands at 19 k-points) to 14 s (bands at 22 k-points) on 4 vCPUs (Intel Xeon), summing to 40 s.", "Together these used 9.9 vCPU-minutes."]}}